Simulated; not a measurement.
{"formula": "MgZn6Ga6", "space_group": "Immm", "property": "orbital make-up of the electronic states", "method": {"name": "r²SCAN, with Löwdin's projections of the states", "program": "our DFT code", "known_error": "In our tests on 61 crystals, our DFT code and VASP agreed within 0.05 eV on a centre and 1 point on a share nine times in ten, but another choice of orbitals often changes a share by 10 to 60% of itself, and typically moves a centre by 0.1 eV, or by 0.3 for an early metal's d and 0.7 for a metal's p."}, "notes": ["Our DFT code projects the states on free atoms' orbitals, made orthogonal by Löwdin's method, and our own script averages over energy, so counts and shares are approximate.", "A shell's centre is the mean energy of the middle 80% of its filled states, over all its element's atoms, and its marks are the means around their 10% and 90% points. Its count includes its share of the bonds, so a formally empty shell has one too.", "In our tests against measurement (in arXiv:1505.05245 and arXiv:2007.11150), r²SCAN put the d states of Zn and Cd 1.6 to 3.2 eV too high.", "Energies are from the Fermi level, and states are counted down to −17 eV. A shell may have gaps between its marks, so its centre is a mean and needn't be a level. Weight in a distant band can pull a mark far out, and the centre too.", "Densities of states are of both spins, and are converged to about 5%, except beside narrow peaks and in dips. Those at the Fermi level are averaged over about 0.1 eV, so beside a steep edge they take in its tail.", "The rest of the states lies in shells that aren't named, such as most elements' outer s, or in no orbital, as between the atoms. Most metals' empty p shells aren't projected on, so their neighbours' counts and shares take in part of that weight."], "structure": {"cell": {"a": 5.188, "b": 8.928, "c": 9.303}, "sites": [["Mg", "2a", 0, 0, 0], ["Zn", "4j", 0.5, 0, 0.265], ["Zn", "8k", 0.25, 0.25, 0.25], ["Ga", "4g", 0, 0.3219, 0], ["Ga", "4h", 0, 0.3449, 0.5], ["Ga", "4i", 0, 0, 0.3601]], "relaxed_in": "r²SCAN", "starting_structure": "a calculated one from the Alexandria database"}, "values": {"filled_shells": {"Zn 3d": {"electrons_per_atom": 10.0, "centre_eV": -8.11, "lower_mark_eV": -8.7, "upper_mark_eV": -7.6}, "Ga 4s": {"electrons_per_atom": 1.5, "centre_eV": -6.06, "lower_mark_eV": -10.0, "upper_mark_eV": -1.4}, "Ga 4p": {"electrons_per_atom": 2.6, "centre_eV": -3.94, "lower_mark_eV": -8.8, "upper_mark_eV": -0.8}}, "states_at_the_fermi_level_per_eV_per_atom": 0.28, "mean_states_per_eV_per_atom_in_ranges_from_the_fermi_level": {"−1.5 to 0 eV": 0.29, "−0.3 to 0 eV": 0.28, "0 to 0.3 eV": 0.27, "0 to 1.5 eV": 0.33}, "shares_at_the_fermi_level_percent": {"Ga 4p": 52, "Ga 4s": 17, "Zn 3d": 2, "the rest": 29}, "states_at_the_fermi_level_per_eV_per_atom_of_its_element": {"Zn 3d": 0.012, "Ga 4s": 0.11, "Ga 4p": 0.32}}, "ground_state": {"method": "r²SCAN", "program": "our DFT code", "energy_above_hull_meV_per_atom": 97, "magnetic_order": "none"}, "notes_on_the_results": {"notes": ["Within 1.5 eV of the Fermi level the density of states, per eV and atom and averaged over about 0.1 eV, is highest (0.40) at +1.40 eV. Within 1.5 eV of the Fermi level it is lowest (0.27) at +0.10 eV."]}, "run_times": {"this_property": ["Our DFT code, r²SCAN single point with density of states (13 atoms, 8×8×8 k-mesh, 15×15×15 k-mesh for the density of states): 57 s on 16 vCPUs (AMD EPYC)."]}}